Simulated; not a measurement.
{"formula": "Lu2SiO5", "space_group": "C2/c", "property": "band gap under pressure", "method": {"name": "r²SCAN, from cells of slightly less and more volume with the shape and atoms relaxed, at 0 K", "program": "dft", "known_error": "In our tests of r²SCAN on nine mostly stiff crystals without moments, the gap's dE/d ln V was on average 1.0 eV from the measured one and its dE/dP 7 meV per GPa, though a soft crystal's error per GPa can be many times that."}, "notes": ["The remaining notes are on the crystal's structure and ground state.", "The gap in r²SCAN is typically 20 to 30% too narrow, by our tests."], "values": {"gap_slope_with_pressure_meV_per_GPa": 36.8, "gap_slope_with_log_volume_eV": -3.91, "least_direct_gap_slope_with_log_volume_eV": -3.91, "hydrostatic_bulk_modulus_GPa": 106}, "measured": ["Measured: bulk modulus 135 GPa.", "Measured: bulk modulus 113 GPa (polycrystal, 295 K, impulse excitation)."], "structure": {"cell": {"a": 14.257, "b": 6.641, "c": 10.224, "beta": 122.17}, "sites": [["Lu", "8f", 0.0371, 0.2438, 0.4674], ["Lu", "8f", 0.1408, 0.1225, 0.8371], ["Si", "8f", 0.1823, 0.4077, 0.3067], ["O", "8f", 0.0178, 0.0969, 0.8977], ["O", "8f", 0.0888, 0.4919, 0.1368], ["O", "8f", 0.1203, 0.2108, 0.3249], ["O", "8f", 0.2018, 0.15, 0.6769], ["O", "8f", 0.202, 0.4282, 0.9367]], "relaxed_in": "r²SCAN", "starting_structure": "a measured one from the Crystallography Open Database"}, "ground_state": {"method": "r²SCAN", "program": "dft", "energy_above_hull_meV_per_atom": 0, "band_gap_eV": 5.03, "magnetic_order": "none"}, "notes_on_the_results": {"notes": ["With 2% less and more volume (steps of 0.02 in ln V), and the shape and atoms relaxed, the pressure changes by +2.11 and −2.14 GPa, which is a bulk modulus of 106 GPa. Each 1% of volume changes a by 0.14%, b by 0.38% and c by 0.42%, and the angles too.", "The r²SCAN gap changes by +81 meV when squeezed and by −75 meV when stretched, so dE/d ln V is −3.91 eV and dE/dP is 36.8 meV per GPa.", "The gap stays direct, so the least direct gap has nearly the same slope.", "The remaining notes are on the crystal's structure and ground state.", "An estimate puts this formula's other structure higher. It rests on a stored DFT result in the DFT code's r²SCAN."]}, "run_times": {"this_property": ["r²SCAN relaxation in a fixed cell, 9 runs (32 atoms, 108 k-points): from 85 s (6 steps) to 4.8 min (7 steps) on 16 vCPUs (AMD EPYC), summing to 25 min.", "r²SCAN single point with band energies, 3 runs (32 atoms, 30 k-points, bands at 28 k-points): 11 to 32 s each on 16 vCPUs (AMD EPYC), summing to 63 s.", "Together these used 6.9 vCPU-hours."]}}